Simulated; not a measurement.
{"formula": "ZnO", "space_group": "P6_3mc", "property": "surface energy and band edges", "of": {"face": "(1 0 -1 0)", "termination": "half a plane of ZnO, with ZnO at 0.93 Å beneath it as cut"}, "method": {"name": "r²SCAN on a slab, with HSE06 for the band edges that are marked so", "program": "dft", "known_error": "In our tests on ten faces, ionisation energies were on average 0.4 eV off in HSE06 and 0.8 in r²SCAN, and up to 1.1 and 1.7 too low (MgO), and seven faces' affinities 0.3 and 0.4 eV off on average, and up to 0.9 and 1.2; the surface energy is untested."}, "notes": ["The band edges given are the crystal's own.", "The surface stress is rough: in our test on one face of a metal, it went from 0.8 to 1.9 N/m with the mesh and the thickness.", "The cut leaves half of one plane on each side, and a face that ends in a whole plane can have very different values.", "The cut breaks 11.8 Zn–O (1.97 Å) bonds per nm², for the two new faces together.", "The slab is bare and stoichiometric. A learned potential (PET-OMat) chose its cut and starting positions, from which r²SCAN relaxed it, with its middle held. A reconstruction may have been missed.", "The remaining notes are on the crystal's structure and ground state.", "A crystal with this formula and space group has been made, but this one began from another, predicted structure, and needn't have the same arrangement of atoms.", "The gap of an oxide of Zn, Cd, In or tetravalent Sn in r²SCAN is often half the real one."], "caution": "Some of these results are doubtful; see the notes after them.", "values": {"surface_energy_J_per_m2": 1.47, "ionisation_energy_eV": 5.9, "electron_affinity_eV": 4.74, "ionisation_energy_hse06_eV": 6.73, "electron_affinity_hse06_eV": 4.28, "work_function_eV": 4.75, "gap_at_face_eV": 0.0, "tensile_surface_stress_averaged_over_directions_N_per_m": -1.2, "outer_atoms_move_out_from_slab_middle_A": {"Zn": -0.43, "O": -0.07}}, "measured": ["Measured on ZnO (wurtzite, P63mc): electron affinity 4.35 eV.", "Measured on ZnO (zincite, P63mc): ionisation energy 7.8 eV (film, nanostructure, nanocrystalline coating, surface not cleaned in vacuum, XPS valence band edge).", "Measured on ZnO (phase not stated): work function 4.5 eV (single crystal, (10-10) face, cleaved at 290 K and annealed to 750 K).", "Measured on ZnO (wurtzite, P63mc): work function 4.5 eV ((10-10) face, 100 K, photoelectron spectroscopy)."], "structure": {"cell": {"a": 3.224, "c": 15.732}, "sites": [["Zn", "2a", 0, 0, 0], ["Zn", "2b", "1/3", "2/3", 0.1665], ["Zn", "2b", "1/3", "2/3", 0.8333], ["O", "2a", 0, 0, 0.1252], ["O", "2b", "1/3", "2/3", 0.292], ["O", "2b", "1/3", "2/3", 0.9588]], "relaxed_in": "r²SCAN", "starting_structure": "a calculated one from the Open Quantum Materials Database", "slab": {"atoms": 72, "thickness_A": 16.8, "surface_cell": {"a": 3.22, "b": 15.73, "gamma": 90.0}}}, "ground_state": {"method": "r²SCAN", "program": "dft", "energy_above_hull_meV_per_atom": 6, "magnetic_order": "none"}, "notes_on_the_results": {"notes": ["The face has states of its own at the Fermi level. Moments or a larger reconstruction could open a gap and lower the energy.", "HSE06 was run on a mesh that is coarse for a slab with no gap, so its band edges are less sure.", "The surface stress isn't converged with thickness: a thinner slab gives -0.9 N/m.", "Another cut of this face gives 1.47 J/m², as the mean of its two sides.", "The remaining notes are on the crystal's structure and ground state.", "The crystal lies 6 meV per atom above another structure of this formula, a measured one (COD 2300450) in space group P6_3mc too but with its atoms arranged differently."]}, "run_times": {"this_property": ["The learned potential PET-OMat, first guess at the structure, which DFT may not use (12 atoms): 8 s on 4 vCPUs (AMD EPYC).", "The learned potential PET-OMat, screening and relaxations of candidate slabs, 3 runs (at most 128 atoms): from 2.2 min (1 face) to 7.4 min (13 faces) on 16 vCPUs, summing to 13 min.", "r²SCAN relaxation in a fixed cell, 9 runs (cell with vacuum): from 24 s (48 atoms, 5 k-points, 5 steps) to 1.7 min (72 atoms, 14 k-points, 7 steps) on 16 vCPUs (AMD EPYC), summing to 8.2 min.", "r²SCAN single point, 16 runs: from 17 s (48 atoms, 10 k-points, cell with vacuum) to 4.7 min (72 atoms, 68 k-points, cell with vacuum) on 16 vCPUs (AMD EPYC), summing to 18 min.", "r²SCAN single point, 7 runs: from 18 s (12 atoms, 120 k-points) to 46 s (84 atoms, 3 k-points, cell with vacuum) on 4 vCPUs (AMD EPYC), summing to 3.3 min.", "r²SCAN single point with band energies, 4 runs (cell with vacuum): from 1.9 min (72 atoms, 18 k-points, bands at 25 k-points) to 3.1 min (132 atoms, 8 k-points, bands at 18 k-points) on 16 vCPUs (AMD EPYC), summing to 9.4 min.", "r²SCAN single point with band energies, 2 runs (12 atoms, bands at 1 k-point): 8 s (98 k-points) and 10 s (162 k-points) on 4 vCPUs (AMD EPYC).", "HSE06 single point (12 atoms, 162 k-points): 12 s on 16 vCPUs (AMD EPYC).", "HSE06 single point, 4 runs (cell with vacuum): from 85 s (48 atoms, 5 k-points) to 2.8 min (48 atoms, 14 k-points) on 16 vCPUs (AMD EPYC), summing to 7.9 min.", "Together these used 15 vCPU-hours.", "These runs were for 4 cuts of its faces together."]}}